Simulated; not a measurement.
{"material": "amorphous Hf₉₅Al₅ oxide", "family": "amorphous high-κ oxides", "design": {"base": "Hf", "second": "Al", "second_percent": 5, "third": null, "third_percent": 0, "fourth": null, "fourth_percent": 0, "nitrogen": 0}, "nominal_atomic_percent": {"Al": 1.68, "Hf": 31.93, "O": 66.39}, "method": "One cell of this glass, which learned potentials quenched from the melt and DFT then relaxed. One cell's values scatter about the glass's. Springs kept the hot anions from pairing. So fast a quench leaves more disorder than a real glass has, and the composition may really crystallise or unmix. VASP then calculated the cells in r²SCAN+rVV10 at one k-point, without spin. A cell counts as relaxed if no force is over 0.15 eV/Å. A learned potential proposes how the ions follow a strain or a field, and directions in which it slides are pinned. That can leave one cell's modulus a fifth too high. The moduli are Voigt's averages, an upper bound. Neighbours are counted within 1.32 times the cation's usual distance to its three nearest anions, and their means are over the cations. The mean bond length averages each kind of bond's median. The formation energy is from the elements' crystals and molecules, whose runs had their own cutoff and k-meshes, with no correction. The electrons' responses are plain r²SCAN's. The spectrum is of independent electrons on a finer mesh, with the empty bands raised by HSE06's shift. Tauc's line is fitted where α is 30,000 to 200,000 per cm, and no gap is given where it ends well below the cells' lowest transitions. The index is at 633 nm, from ε∞ in a finite field, with that spectrum's dispersion.", "check_against_measurements": {"summary": "Against measurements on dense films and bulk glasses of oxides and oxynitrides, this method's mean error, and its root-mean-square error in a change, were: density 1% low and 5% (45 cases); Young's modulus 18% low and 21% (29 cases); index 1% high and 3% (34 cases); dielectric constant κ 3% low and 37% (76 cases); Tauc gap 13% low and 23% (31 cases, and 1 with no value). Over amorphous materials of all sorts, they were 1% high and 2% for 50 bond lengths, and 1% high and 13% for 53 coordination numbers. No formation energy or thermal conductivity was compared.", "properties": {"density": {"bar": "met", "least_change_taken_as_resolved": "12%"}, "Young's modulus": {"bar": "missed, with an error in a change of 21% (23% among films), against a bar of 11% and 64% for predicting no change", "least_change_taken_as_resolved": "26%"}, "refractive index": {"bar": "missed, with an error in a change of 4.1% among films, against a bar of 3.5% and 19% for predicting no change", "least_change_taken_as_resolved": "7%"}, "dielectric constant κ": {"bar": "missed, with an error in a change of 37% (45% among films), against a bar of 15% and 90% for predicting no change", "least_change_taken_as_resolved": "57%"}, "Tauc gap": {"bar": "missed, with an error in a change of 23%, against a bar of 9% and 39% for predicting no change", "least_change_taken_as_resolved": "26%"}, "mean bond length": {"bar": "missed, with an error in a change of 2.7% among films, against a bar of 2% and 22% for predicting no change", "least_change_taken_as_resolved": "4%"}, "mean coordination number": {"bar": "missed, with an error in a change of 13% (15% among films), against a bar of 10% and 69% for predicting no change", "least_change_taken_as_resolved": "17%"}}}, "atoms_in_the_cell": {"Al": 2, "Hf": 32, "O": 67}, "density_g_per_cm3": 9.41, "youngs_modulus_gpa": 160.79, "mean_coordination": 6.324, "mean_bond_length_angstrom": 2.094, "formation_energy_ev_per_atom": -3.708, "static_dielectric_constant": 19.041, "refractive_index": 2.096, "tauc_gap_ev": 5.517, "bulk_modulus_gpa": 136.183, "shear_modulus_gpa": 61.689, "electronic_dielectric_constant": 4.266, "hse06_gap_between_levels_at_gamma_ev": 5.145, "failures": [], "structure_from_the_learned_potential": {"cubic_cell_side_angstrom": 10.681, "positions_angstrom": {"Al": [[0.049, 10.163, 9.482], [4.628, 4.576, 2.336]], "Hf": [[6.607, 8.623, 8.869], [6.932, 9.72, 4.233], [4.972, 1.719, 4.168], [9.254, 6.895, 10.238], [0.382, 7.806, 6.893], [8.169, 5.929, 4.713], [4.265, 6.488, 10.08], [5.393, 6.63, 6.725], [2.057, 10.554, 5.629], [10.135, 4.847, 7.557], [1.511, 7.708, 0.802], [1.728, 4.462, 0.098], [3.822, 1.799, 0.177], [9.277, 9.702, 1.183], [3.688, 3.806, 8.111], [9.094, 0.079, 6.925], [1.768, 10.53, 2.187], [7.485, 2.299, 2.112], [3.721, 7.858, 3.707], [9.691, 4.906, 2.101], [7.035, 4.651, 9.815], [2.333, 4.985, 5.282], [3.15, 9.59, 8.624], [2.053, 2.742, 3.032], [4.854, 9.865, 1.151], [0.888, 2.134, 8.277], [6.605, 6.993, 1.98], [10.118, 2.391, 4.935], [5.465, 0.883, 7.36], [9.787, 8.348, 4.018], [7.634, 1.037, 9.837], [7.411, 3.369, 6.568]], "O": [[9.656, 0.945, 8.987], [2.542, 8.01, 9.813], [5.356, 5.056, 8.721], [3.892, 5.144, 6.512], [5.627, 8.852, 2.782], [0.32, 0.874, 6.227], [3.036, 1.569, 4.62], [4.793, 7.868, 5.349], [2.359, 2.762, 9.684], [0.793, 3.915, 1.852], [6.688, 0.833, 3.227], [0.733, 1.091, 3.562], [7.656, 5.349, 2.784], [2.061, 1.646, 1.345], [0.368, 8.781, 2.356], [2.815, 6.125, 0.911], [5.53, 2.605, 6.041], [5.629, 0.098, 5.396], [7.308, 10.532, 7.909], [3.03, 8.741, 1.779], [4.101, 0.72, 2.338], [8.304, 1.681, 5.689], [8.702, 5.058, 0.325], [3.574, 3.65, 1.145], [5.808, 0.763, 0.303], [7.038, 2.281, 8.235], [2.173, 8.796, 7.015], [8.493, 9.573, 5.504], [2.154, 3.133, 7.036], [1.506, 0.198, 8.77], [9.109, 3.046, 3.034], [4.578, 2.136, 8.869], [4.671, 7.61, 8.414], [9.049, 4.25, 5.486], [0.995, 5.799, 6.596], [7.354, 6.783, 9.616], [0.353, 10.615, 0.606], [10.131, 2.889, 7.065], [8.714, 9.852, 3.078], [5.75, 3.201, 2.843], [3.463, 4.06, 3.714], [8.451, 7.742, 1.318], [8.531, 0.942, 1.012], [5.687, 5.438, 0.695], [7.191, 2.922, 0.166], [0.287, 3.998, 9.212], [0.457, 9.06, 5.239], [5.117, 10.051, 8.757], [0.929, 3.666, 4.525], [10.148, 6.683, 8.461], [3.307, 10.505, 10.621], [10.508, 8.518, 10.375], [10.136, 9.326, 7.923], [6.631, 5.209, 5.824], [3.5, 0.313, 7.017], [2.305, 6.635, 4.234], [0.259, 6.072, 0.62], [4.899, 6.274, 2.935], [9.469, 7.094, 5.766], [6.95, 7.792, 7.151], [2.854, 5.255, 9.218], [9.975, 6.322, 3.424], [2.71, 9.652, 4.008], [7.96, 9.632, 10.191], [8.162, 4.623, 8.082], [7.522, 7.687, 3.904], [5.49, 8.089, 0.266]]}}, "structure_relaxed_by_dft": {"cubic_cell_side_angstrom": 10.646, "positions_angstrom": {"Al": [[0.055, 10.124, 9.456], [4.621, 4.565, 2.303]], "Hf": [[6.589, 8.594, 8.848], [6.889, 9.672, 4.241], [4.942, 1.721, 4.159], [9.22, 6.872, 10.198], [0.387, 7.78, 6.869], [8.137, 5.905, 4.689], [4.234, 6.467, 10.04], [5.377, 6.624, 6.693], [2.05, 10.518, 5.625], [10.098, 4.834, 7.507], [1.502, 7.68, 0.815], [1.705, 4.439, 0.076], [3.816, 1.797, 0.167], [9.257, 9.671, 1.192], [3.679, 3.799, 8.065], [9.068, 0.086, 6.904], [1.773, 10.499, 2.203], [7.454, 2.28, 2.11], [3.728, 7.841, 3.684], [9.657, 4.895, 2.081], [7.007, 4.624, 9.773], [2.323, 4.96, 5.267], [3.152, 9.552, 8.601], [2.031, 2.754, 3.01], [4.842, 9.829, 1.134], [0.871, 2.121, 8.233], [6.588, 6.969, 1.96], [10.073, 2.38, 4.899], [5.453, 0.878, 7.341], [9.747, 8.323, 4.016], [7.624, 1.043, 9.811], [7.399, 3.361, 6.547]], "O": [[9.629, 0.935, 8.97], [2.538, 7.974, 9.789], [5.321, 5.056, 8.691], [3.884, 5.152, 6.488], [5.626, 8.816, 2.753], [0.331, 0.89, 6.232], [3.009, 1.558, 4.61], [4.851, 7.894, 5.304], [2.349, 2.733, 9.631], [0.778, 3.891, 1.83], [6.66, 0.823, 3.235], [0.717, 1.09, 3.554], [7.636, 5.307, 2.761], [2.058, 1.638, 1.344], [0.372, 8.755, 2.36], [2.799, 6.097, 0.914], [5.499, 2.61, 6.044], [5.593, 0.106, 5.391], [7.29, 10.505, 7.894], [3.032, 8.712, 1.769], [4.079, 0.69, 2.342], [8.266, 1.663, 5.649], [8.672, 5.029, 0.301], [3.55, 3.637, 1.133], [5.794, 0.777, 0.313], [7.039, 2.286, 8.217], [2.183, 8.753, 6.983], [8.459, 9.526, 5.498], [2.12, 3.162, 6.988], [1.5, 0.181, 8.73], [9.079, 3.024, 3.03], [4.587, 2.149, 8.844], [4.646, 7.603, 8.371], [9.027, 4.24, 5.462], [1.004, 5.79, 6.575], [7.306, 6.755, 9.612], [0.372, 10.574, 0.606], [10.024, 2.86, 7.063], [8.661, 9.806, 3.073], [5.72, 3.182, 2.819], [3.461, 4.036, 3.702], [8.436, 7.708, 1.325], [8.514, 0.933, 1.018], [5.648, 5.39, 0.698], [7.172, 2.905, 0.167], [0.274, 3.982, 9.175], [0.449, 9.058, 5.236], [5.112, 10.028, 8.75], [0.908, 3.669, 4.506], [10.103, 6.66, 8.424], [3.304, 10.477, 10.571], [10.48, 8.486, 10.345], [10.102, 9.293, 7.902], [6.605, 5.192, 5.803], [3.487, 0.331, 7.02], [2.319, 6.613, 4.218], [0.249, 6.047, 0.614], [4.889, 6.251, 2.925], [9.448, 7.061, 5.739], [6.957, 7.747, 7.141], [2.825, 5.237, 9.175], [9.945, 6.304, 3.405], [2.708, 9.61, 4.011], [7.939, 9.586, 10.166], [8.126, 4.64, 8.046], [7.489, 7.651, 3.888], [5.468, 8.049, 0.259]]}}, "run_times": ["melt and quench on the learned potential PET-MAD-S 1.6 (with VASP's single points, to correct its pressure), 3 runs (101 atoms): 6,674 to 7,346 s each on 4 vCPUs (AMD EPYC).", "r²SCAN+rVV10 relaxation in VASP, 6 runs (99 to 101 atoms): 269 to 659 s each on 16 vCPUs (AMD EPYC, Intel Xeon).", "r²SCAN response to a field in VASP, 4 runs (101 atoms): 772 to 1,268 s each on 16 vCPUs (AMD EPYC, Intel Xeon).", "r²SCAN+rVV10 force constants in VASP, 4 runs (101 atoms): 561 to 758 s each on 16 vCPUs (AMD EPYC).", "r²SCAN+rVV10 elastic constants in VASP, 6 runs (99 to 101 atoms): 728 to 1,464 s each on 16 vCPUs (AMD EPYC, Intel Xeon).", "HSE06 levels in VASP, 4 runs (101 atoms): 151 to 375 s each on 16 vCPUs (AMD EPYC, Intel Xeon).", "r²SCAN optical spectrum in VASP, 4 runs (101 atoms): 774 to 1,118 s each on 16 vCPUs (AMD EPYC, Intel Xeon).", "melt and quench on the learned potential PET-MAD-S 1.6, 3 runs (99 to 101 atoms): 3,084 to 4,053 s each on 4 vCPUs (Intel Xeon)."]}